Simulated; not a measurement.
{"property": "capture of carriers at a defect's level", "host": "4H-SiC", "formula": "SiC", "space_group": "P6_3mc", "defect": "C on a site of Si next to S on a site of C", "symbol": "C_Si–S_C", "level": "(+2/+1)", "lies_on": "the hexagonal site of C and the quasi-cubic site of Si", "series": ["Capture at the levels of C_Si–S_C in 4H-SiC", "Capture at the (+2/+1) level of C_Si in 4H-SiC, alone and with a neighbouring defect", "Capture at the (+2/+1) level of S_C in 4H-SiC, alone and with a neighbouring defect"], "method": "Every value is calculated by DFT, and not measured, in our plane-wave PAW DFT code. Each is under its method's name: the screened hybrid HSE06; DD-r²SCAN, which is r²SCAN with a share of 1/ε∞ = 0.151 of unscreened exact exchange; the middle-range hybrid HISS; or plain r²SCAN, whose gap is too narrow. The cell has 160 sites, on r²SCAN's lattice, with a shifted 2×2×2 k-mesh and smooth cutoffs centred on 390 eV (HSE06, DD-r²SCAN, HISS and r²SCAN). Each charge's start came from a search of many sites, shapes and spins in r²SCAN and HSE06, on an earlier build. HSE06 relaxed those starts. To find two states that a downhill path joins, one charge's structure is then given the other charge and relaxed. Each method relaxed both states at those spins, and followed each along the line through the minima, with closed shells kept unpolarised. Lower electronic states were searched for at both minima's structures, and not at the other points. The points take a looser SCF tolerance than the default, which moved a test's energy by under 0.2 meV. Where the carrier leaves its orbital on the defect, the difference of the two curves is extended as a straight line. Levels have Kumagai and Oba's correction (Phys. Rev. B 89, 195205), and count from that method's own band edges. The ions beyond the cell are added, as a second vibration that a point charge displaces, to the relaxation energies, Huang–Rhys factors, light, barriers and cross-sections. Cross-sections follow Alkauskas, Yan and Van de Walle (Phys. Rev. B 90, 075202), on each method's anharmonic curves. All take HSE06's electron–phonon coupling with the bands within 26 meV of the edge, uncorrected for the cell's charge, and a point charge's Sommerfeld factor at HSE06's harmonic mean mass. That analysis is by our own code. There is no spin–orbit coupling, dispersion term, vibrational entropy or narrowing of the gap by vibrations.", "lab_check": {"result": "This kind missed most of the marks that were set before it was compared with measurements. Only its levels passed. The figures are HSE06's, mostly for Si, Ge and GaN, and no gate oxide or silicon nitride was checked.", "levels": "Passed in HSE06 and DD-r²SCAN, and missed in the other two. 55 of 57 were found, and missed by 0.13 eV on average (10% of the gap), and by up to 0.67. DD-r²SCAN's missed by 0.13, HISS's by 0.18 and r²SCAN's by 0.28. Differences within a host missed by 0.14 eV, which is 90% of their mean size, though those over 0.2 eV had the right sign in 93% of pairs. The only three in oxides (Ga₂O₃ and ZnO) were all about 0.4 eV too shallow (34 to 71% of their depth). HSE06's gaps of GaN and AlN are 8% too narrow, and the other hybrids' 5 to 16% too wide. Oxides' gaps may be further off.", "relaxation_energies": "Missed. 20 were too large by 0.17 eV on average (53% of the measured mean), as an offset and not a factor, and the other hybrids' were larger still. In GaN about 0.07 eV of that comes from how the measured ones are defined. Changes within a host were good to 28%, and those over 0.1 eV had the right sign in 96% of pairs. Ten phonon energies were 37% too low, largely as they leave out the ions beyond the cell.", "light": "Missed. All 16 energies were too low, by 0.45 eV on average (17%; DD-r²SCAN's missed by 12% and HISS's by 11%) and by up to 1.3 in ZnO, though changes over 0.2 eV within a host all had the right sign. Ten widths in GaN were within 11% on average, but their order was unreliable.", "cross_sections": "Missed badly. 30 of 44 got a value. The 16 that release under three times their relaxation energy were off by a median factor of 10, and by up to 10⁵. The other 14 were off by a median factor of about 6,000, and by up to 10¹⁰ or more, nearly all too low, as were all 7 at attractive centres.", "barriers": "Missed. The cross-sections' own had a value for only 11, which missed by 0.02 eV on average, or as much as their size. Of the 16 classical barriers on the curves, 8 were under 0.1 eV, and the rest were 0.12 to 2.3 eV. So a high barrier or a small cross-section here doesn't show that the real capture is slow."}, "known_error": "A random sample, of 69 levels of 25 defects, was repeated in HSE06 in a cell about twice as large, at one k-point. In gaps over 2 eV the levels moved by 0.3% of the gap on average, the relaxation energies by 1.5% of their mean and the barriers by 5% of theirs. In narrower gaps those were 1.3%, 7% and 27%, the last mostly in a few cases. Cross-sections typically moved under twofold, but at worst by over 10⁵ (in Ge). By the later, fuller set of those repeats, about one in nine distances between the minima, and one in seven Huang–Rhys factors, moved by 10% or more. Searching 26 crossings in all coordinates changed their barriers by about 20% of their mean, and lowered 5 by over 0.1 eV. In a small cell, VASP's HSE06 repeated 172 sums of the two relaxation energies to 0.3% of their mean in the wider gaps, and to 0.5% in the narrower. In one more it ended in another electronic state, and was 55% higher. A barrier that rests on an extended curve is rough. Searching 61 defects again, with three times the random moves, found a lower state at 7 of their 183 stable charges (4%).", "definitions": "Q is the mass-weighted distance along the straight line from the higher charge's minimum (x = 0) to the lower's (x = 1). A charge's relaxation energy is its energy at the other's structure above its own minimum. Its phonon energy is from the cell's curvature along Q about that minimum, and its Huang–Rhys factor counts the phonons in its relaxation. A barrier on the curves is the least classical energy at which the two states meet, with the carrier at its band's edge. Tunnelling or a crossing off the line can make a real activation energy far lower, and a repulsive centre's field adds to it. Marcus's is (released − λ)²/4λ, for the mean relaxation energy λ, where the two are within twofold. A capture is inverted if it releases more than the final charge's relaxation energy. Light's energies are vertical ones, between the level and that band's edge. They're given where they lie in the gap and both charges keep the carrier on the defect, and don't show that it glows. A width is at half height, for a Gaussian. It takes one vibration along the line for all those in the cell, and so is narrower than they would give wherever soft and stiff ones both take part. A cross-section is for direct capture by many phonons alone, into one final structure, and is the coefficient over √(3kT/m), with the density-of-states mass. It leaves out capture through excited or hydrogen-like states, other vibrations, Auger capture and light, so a real one can be far larger. The carrier is taken to be in its band, though many oxides trap holes by themselves. A host's atom between the sites, with an empty site beside it, has sometimes just swung aside by about 1 Å, with its bonds whole. A small v is a vacancy.", "notes_with_values_in_HSE06_unless_they_name_another_method": ["Some of these results are doubtful; see the notes after them."], "band_gap_eV": {"HSE06": 3.14, "DD-r²SCAN": 3.5, "HISS": 3.68, "r²SCAN": 2.61}, "level_above_valence_band_eV": {"HSE06": 1.51, "DD-r²SCAN": 1.55, "HISS": 1.73, "r²SCAN": 1.09}, "distance_between_the_minima_u½Å": {"HSE06": 1.38, "DD-r²SCAN": 1.19, "HISS": 1.63, "r²SCAN": 0.99}, "longest_move_of_an_atom_Å": {"HSE06": 0.29, "DD-r²SCAN": 0.25, "HISS": 0.32, "r²SCAN": 0.22}, "part_of_each_relaxation_energy_from_ions_beyond_the_cell_eV": 0.09, "states": [{"charge": 2, "net_spin_μB": 0, "structure_in_HSE06": "One S lies on a 4-fold site of C, with 1 C at 2.04 Å and 3 Si at 2.20 to 2.21 Å. One C lies 0.32 Å from a 4-fold site of Si, with 3 C at 1.59 to 1.60 Å and 1 S at 2.04 Å. Those two atoms are 2.04 Å apart.", "relaxation_energy_eV": {"HSE06": 0.48, "DD-r²SCAN": 0.48, "HISS": 0.54, "r²SCAN": 0.44}, "phonon_energy_meV": {"HSE06": 42, "DD-r²SCAN": 45, "HISS": 44, "r²SCAN": 52}, "Huang_Rhys_factor": {"HSE06": 10.0, "DD-r²SCAN": 9.4, "HISS": 11.0, "r²SCAN": 7.4}}, {"charge": 1, "net_spin_μB": 1, "structure_in_HSE06": "One S lies on a 4-fold site of C, with 3 Si at 2.13 to 2.14 Å and 1 C at 2.45 Å. One C lies 0.60 Å from a 4-fold site of Si, with 3 C at 1.57 Å. Those two atoms are 2.45 Å apart.", "relaxation_energy_eV": {"HSE06": 0.67, "DD-r²SCAN": 0.59, "HISS": 0.93, "r²SCAN": 0.45}, "phonon_energy_meV": {"HSE06": 54, "DD-r²SCAN": 57, "HISS": 55, "r²SCAN": 58}, "Huang_Rhys_factor": {"HSE06": 11.0, "DD-r²SCAN": 9.6, "HISS": 16.0, "r²SCAN": 7.1}}], "electron_capture": {"reaction": "C_Si–S_C(+2) + e⁻ → C_Si–S_C(+1)", "centre": "attractive", "energy_released_eV": {"HSE06": 1.63, "DD-r²SCAN": 1.95, "HISS": 1.95, "r²SCAN": 1.52}, "barrier_rests_on_an_extended_curve_in": "HSE06, DD-r²SCAN, HISS and r²SCAN", "Marcus's_barrier_eV": {"HSE06": 0.49, "DD-r²SCAN": 0.93, "HISS": 0.51, "r²SCAN": 0.65}, "emitted_light_eV": {"HSE06": 0.97, "DD-r²SCAN": 1.35, "HISS": 1.03, "r²SCAN": 1.06}, "its_width_at_0_K_eV": {"HSE06": 0.47, "DD-r²SCAN": 0.48, "HISS": 0.52, "r²SCAN": 0.41}, "absorbed_light_that_frees_the_carrier_eV": {"HSE06": 2.11, "DD-r²SCAN": 2.43, "HISS": 2.49, "r²SCAN": 1.95}, "doubts_on_the_cross_section": "With the coupling at C_Si–S_C(+2) instead, HSE06 gives 7.2e-18 cm². An attractive centre often captures much faster through its hydrogen-like states.", "direct_multiphonon_cross_section_at_300_K_cm²": {"HSE06": 8.9e-17, "DD-r²SCAN": 3.1e-19, "HISS": 1.1e-16, "r²SCAN": 5.9e-18}, "its_range_among_the_hybrids_in_decades": 2.6, "in_HSE06": {"coupling_eV_per_u½Å": 0.051, "coupling_taken_at": "C_Si–S_C(+1)", "Sommerfeld_factor_at_300_K": 19.0, "coefficient_at_300_K_cm³_per_s": 1.8e-09, "cross_section_cm²": {"150 K": 8.9e-17, "450 K": 1.3e-16}, "its_activation_energy_near_300_K_eV": 0.02}}, "hole_capture": {"reaction": "C_Si–S_C(+1) + h⁺ → C_Si–S_C(+2)", "centre": "repulsive", "energy_released_eV": {"HSE06": 1.51, "DD-r²SCAN": 1.55, "HISS": 1.73, "r²SCAN": 1.09}, "Marcus's_barrier_eV": {"HSE06": 0.38, "DD-r²SCAN": 0.48, "HISS": 0.34, "r²SCAN": 0.23}, "emitted_light_eV": {"HSE06": 1.03, "DD-r²SCAN": 1.07, "HISS": 1.19, "r²SCAN": 0.66}, "its_width_at_0_K_eV": {"HSE06": 0.38, "DD-r²SCAN": 0.41, "HISS": 0.38, "r²SCAN": 0.41}, "absorbed_light_that_frees_the_carrier_eV": {"HSE06": 2.17, "DD-r²SCAN": 2.15, "HISS": 2.65, "r²SCAN": 1.54}, "doubts_on_the_cross_section": "In HSE06 the capture releases over three times its relaxation energy, where one vibration gives far too little, and other routes usually take over. With the coupling at C_Si–S_C(+1) instead, HSE06 gives 1.4e-21 cm².", "direct_multiphonon_cross_section_at_300_K_cm²": {"HSE06": 2.3e-20, "DD-r²SCAN": 2.2e-20, "HISS": 1.9e-21, "r²SCAN": 4.2e-18}, "its_range_among_the_hybrids_in_decades": 1.1, "in_HSE06": {"coupling_eV_per_u½Å": 0.14, "coupling_taken_at": "C_Si–S_C(+2)", "Sommerfeld_factor_at_300_K": 0.0028, "coefficient_at_300_K_cm³_per_s": 2.1e-13, "cross_section_cm²": {"150 K": 2.1e-21, "450 K": 1.3e-19}, "its_activation_energy_near_300_K_eV": 0.1}}, "agreement_between_methods": {"the_level_lies": {"in the gap's lower half": "HSE06, DD-r²SCAN, HISS and r²SCAN"}, "the_lower_barrier_on_the_curves_is": {"the electron's": "HSE06 and HISS", "the hole's": "DD-r²SCAN and r²SCAN"}, "the_electron's_capture_is": {"inverted": "HSE06, DD-r²SCAN, HISS and r²SCAN"}, "the_hole's_capture_is": {"inverted": "HSE06, DD-r²SCAN, HISS and r²SCAN"}, "range_of_λ_among_the_hybrids_as_percent_of_its_mean": 32}, "atoms_in_HSE06": {"orbital_that_takes_the_carrier": "By Löwdin's projections at x = 0.5 and one k-point, which can make like atoms differ, it has 47% on C1 (mostly p) and 10% on S1 (mostly p), and 4% on the half of the atoms that is furthest from the defect.", "bonds_and_near_distances_that_change_most_Å_from_+2_to_+1": ["S1–C1 2.045 → 2.449", "Si2–S1 2.199 → 2.133", "Si1–S1 2.199 → 2.135", "Si3–S1 2.208 → 2.144", "C2–Si4 1.930 → 1.895", "Si5–C4 1.933 → 1.899"], "columns": "atom | place at x = 0, in Å from the defect's middle | move to x = 1, in Å | moments at x = 0 and 1, in μB | Bader charges likewise", "nearest_atoms": ["S1 | 0.00 -0.96 -0.34 | 0.00 -0.11 -0.03 | 0.00 0.05 | -1.25 -1.51", "C1 | 0.00 0.96 0.34 | 0.00 0.27 0.10 | 0.00 0.43 | 0.04 -0.07", "C2 | -1.35 1.50 -0.29 | -0.01 0.04 0.01 | 0.00 0.04 | -1.97 -2.04", "C3 | 1.35 1.51 -0.29 | 0.01 0.04 0.01 | 0.00 0.04 | -1.97 -2.04", "C4 | 0.00 0.73 1.92 | 0.00 0.04 0.02 | 0.00 0.03 | -1.98 -2.05", "Si1 | -1.75 -2.12 0.32 | 0.03 -0.02 -0.02 | 0.00 0.01 | 2.85 2.86", "Si2 | 1.75 -2.12 0.32 | -0.03 -0.02 -0.02 | 0.00 0.01 | 2.85 2.86", "Si3 | 0.00 -1.11 -2.55 | 0.00 -0.03 0.03 | 0.00 0.01 | 2.84 2.85", "Si4 | -1.51 3.35 0.26 | 0.00 0.01 0.00 | 0.00 0.04 | 2.85 2.86", "Si5 | 0.00 2.48 2.74 | 0.00 0.01 0.01 | 0.00 0.04 | 2.84 2.85"]}, "curves_in_HSE06": {"columns": "x | Q in u½Å | the cell's energy in eV above its own minimum, of C_Si–S_C(+2) | of C_Si–S_C(+1). Brackets mark a point that the curve leaves out, as one charge's electrons are changing their state there or before it, and a dash one that wasn't obtained.", "points": ["-1.39 | -1.92 | 2.686 | –", "-1.16 | -1.60 | 1.479 | –", "-0.89 | -1.24 | 0.675 | (1.918)", "-0.63 | -0.87 | 0.257 | (1.389)", "0.00 | 0.00 | 0.000 | 0.577", "0.25 | 0.35 | 0.023 | 0.340", "0.50 | 0.69 | 0.089 | 0.157", "0.75 | 1.04 | 0.206 | 0.041", "1.00 | 1.38 | 0.389 | 0.000", "1.47 | 2.03 | 0.963 | 0.155", "1.91 | 2.64 | 1.845 | 0.615", "2.35 | 3.25 | 3.061 | 1.409", "2.82 | 3.89 | (4.639) | 2.600"]}, "host_crystal": {"primitive_cell_Å": ["3.0779 0.0000 0.0000", "-1.5390 2.6655 0.0000", "0.0000 0.0000 10.0772"], "supercell_matrix": [[0, 4, 0], [2, -1, -1], [-5, -2, 0]], "nearest_image_Å": 12.3, "means_over_directions_in_r²SCAN": {"optical_permittivity": 6.64, "static_permittivity": 10.0, "mean_longitudinal_optical_phonon_meV": 121}, "masses_of_one_band_and_valley_in_HSE06": {"electron": {"density_of_states": 0.35, "harmonic_mean": 0.34}, "hole": {"density_of_states": 1.6, "harmonic_mean": 0.68}}}, "notes_on_the_results": {"notes_with_values_in_HSE06_unless_they_name_another_method": ["The search for starts, in HSE06 or r²SCAN, met a state well under its own lowest C_Si–S_C(+2), at this charge or another, in which the host had rearranged further or another defect had formed. That state wasn't taken as a start."]}, "run_times": ["HSE06 relaxation and search for lower electronic states in our DFT code, 3 runs (160 atoms): 23 to 28 s each on one H100.", "HSE06 in our DFT code: both charges' relaxations, the points of both curves, and the searches for lower electronic states (160 atoms): 149 s on one H100.", "HSE06 relaxation of the perfect supercell, and band edges in the primitive cell, in our DFT code (160 atoms): 12 s on one H200.", "HSE06 electron–phonon couplings with the band edges in our DFT code (160 atoms): 107 s on one H100.", "DD-r²SCAN in our DFT code: both charges' relaxations, the points of both curves, and the searches for lower electronic states (160 atoms): 177 s on one H100.", "DD-r²SCAN relaxation of the perfect supercell, and band edges in the primitive cell, in our DFT code (160 atoms): 15 s on one H100.", "HISS in our DFT code: both charges' relaxations, the points of both curves, and the searches for lower electronic states (160 atoms): 180 s on one H100.", "HISS relaxation of the perfect supercell, and band edges in the primitive cell, in our DFT code (160 atoms): 33 s on one H200.", "r²SCAN in our DFT code: both charges' relaxations, the points of both curves, and the searches for lower electronic states (160 atoms): 616 s on 32 vCPUs (Intel Xeon 6975P-C).", "r²SCAN relaxation of the perfect supercell, and band edges in the primitive cell, in our DFT code (160 atoms): 17 s on 32 vCPUs (AMD EPYC)."]}